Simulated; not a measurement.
{"formula": "SrCN2", "space_group": "Pnma", "property": "point defect", "of": {"defect": "N vacancy", "site": ["N", "4c", 0.4234, 0.25, 0.3151]}, "method": {"name": "r²SCAN supercell at one k-point, searched from several starting structures in PBEsol, corrected for its size, and set against HSE06's band edges", "program": "VASP 6.6.1, with our DFT code for the band edges and the permittivity, and pydefect 0.10.1 for the correction", "known_error": "Seven anion vacancies' levels were 0.6 eV from measured ones on average; formation energies were 0.5 eV off for Schottky and Frenkel pairs, nearly all in halides, and a like calculation of neutral oxygen vacancies was 0.8 eV off."}, "notes": ["The remaining notes are on the crystal's structure and ground state.", "The gap in r²SCAN is typically 20 to 30% too narrow, by our tests."], "caution": "Some of these results are doubtful; see the notes after them.", "values": {"host_band_gap_eV": 4.84, "stable_charges": [1, 0, -1], "transition_levels": [{"charges": "+1/0", "above_valence_band_eV": 3.58, "below_conduction_band_eV": 1.26}, {"charges": "0/-1", "above_valence_band_eV": 4.45, "below_conduction_band_eV": 0.38}], "formation_energy_with_fermi_level_at_valence_band_top_eV": {"+1": -2.14, "0": 1.44, "-1": 5.89, "-2": 11.13}, "formation_energy_with_fermi_level_in_mid_gap_eV": 0.28, "growth_for_these_energies": {"favours_the_defect": "most", "chemical_potentials_from_elements_at_0_K_eV": {"N": -1.8}, "in_equilibrium_with": ["solid Sr₂C₃ from our own calculations", "solid Sr₂N from the Materials Project"]}, "opposite_growth": {"chemical_potentials_from_elements_at_0_K_eV": {"N": -1.03}, "in_equilibrium_with": ["N₂ gas at 1000 K and 1 bar"], "adds_to_formation_energy_eV": 0.77}, "unpaired_electrons": {"+1": 0, "0": 1, "-1": null}, "capture_of_a_carrier": {"charge_before": 0, "captures": "hole", "zero_phonon_line_eV": 3.58, "relaxation_energy_eV": 1.12, "mean_phonon_energy_meV": 116, "huang_rhys_factor": null, "classical_barrier_to_nonradiative_capture_eV": 1.34, "emission_peak_if_radiative_eV": 2.46, "emission_width_at_300_K_eV": 0.86}}, "structure": {"cell": {"a": 12.448, "b": 3.966, "c": 5.401}, "sites": [["Sr", "4c", 0.1308, 0.25, 0.1131], ["C", "4c", 0.377, 0.25, 0.1143], ["N", "4c", 0.3274, 0.25, 0.9168], ["N", "4c", 0.4234, 0.25, 0.3151]], "relaxed_in": "r²SCAN", "starting_structure": "a calculated one from the Materials Project"}, "ground_state": {"method": "r²SCAN", "program": "our DFT code", "energy_above_hull_meV_per_atom": 0, "magnetic_order": "none"}, "notes_on_the_results": {"notes": ["Charges from +3 to −3 were calculated, in a supercell of 64 atoms whose images lie 9.6 Å apart. There, at one mean-value k-point, away from Γ, VASP relaxed 15 defect structures with PBEsol, and then, with r²SCAN, the best at each charge that the defect held. A relaxation stops, often at its first step in the second functional, once it is predicted to gain under 4 meV more in the first or 8 meV in the second, and that gain is counted. One that runs out of steps may have up to 50 meV left. The size correction (after Kumagai and Oba) uses a static permittivity of 6.3 to 8.7 by axis. Of two sites it is on the one that is lowest at a charge of +3, by 0.06 eV in PBEsol. Its other charges were started only there, and on another site its levels may differ.", "Aligned by the mean electrostatic potential, HSE06's valence-band top lies 0.51 eV below r²SCAN's, and its conduction-band bottom 0.30 eV above r²SCAN's, whose gap is 4.02 eV with the supercell's settings. Unless it is said below, a deep level stays put while those edges move, so its depth changes by that edge's shift.", "At a charge of +1, its nearest C (at first 1.23 Å away) moves about 0.4 Å inwards. At a charge of 0, with one unpaired electron and 68% of the atoms' spin on one C and one N, its nearest C (at first 1.23 Å away) moves about 0.35 Å inwards. At a charge of −1, with two unpaired electrons and 63% of the atoms' spin on one N and one C, its nearest C (at first 1.23 Å away) moves about 0.3 Å inwards.", "At a charge of 0 the defect can capture a hole from the valence-band top, which frees 3.58 eV. The atoms then move, by 4.1 amu^½ Å in mass-weighted distance, and give 1.12 eV to phonons, so the emission peaks at 2.46 eV. Of that relaxation, 0.36 eV is the correction for the cell's size, mostly for the ions' polarisation beyond it. The motion and its forces are only those within the cell. By the forces that set off that motion, the phonons' mean energy is 116 meV, and so the Huang–Rhys factor is 9.7. That makes the band 0.85 eV wide at half its height in the cold, and 0.86 eV at 300 K. The two states' parabolas cross 1.3 eV up, which is the classical barrier to capture without light. Any error in HSE06's gap passes into these energies. Stiff modes rule the phonons' mean energy, and far softer ones the atoms' motion, so that Huang–Rhys factor can't be trusted. The hole is taken from its band's edge, though by this method it first traps itself in this crystal, by 0.43 eV, which would lower the zero-phonon line by as much. In our tests in GaN, this method's emission peaks were 0.15 to 0.9 eV too low.", "The spin isn't settled, since with no unpaired electrons the charge of −1 lies only about 0.08 eV higher than with two.", "With the Fermi level at the valence-band top, the formation energy is 16.62 eV at a charge of −3. By these runs that charge is never stable, and in a larger cell the defect may not keep it.", "N₂ is taken as no richer than at 1000 K and 1 bar, and all else is at 0 K. With the Fermi level less than 2.14 eV above the valence-band top its energy is below zero, so it would form until it had pushed the Fermi level back.", "By this method, the last electron at a charge of −1 is bound hardly more deeply, if at all, than one that traps itself in the perfect crystal, which gains 0.48 eV with its self-interaction avoided. So it may belong or pass to the host, and that charge may not be stable. Each charge's spin was chosen at a k-point that splits degenerate levels, and in PBEsol unless another came close there, so a higher one may be the true one. HSE06 often makes so wide a gap too narrow, by a few tenths of an eV or, in the widest, by over 2 eV, so levels may lie further from one edge or both than is given, and one just inside the true gap may be missed. The edges' error also passes into the formation energies of charged states, and of those with a shallow or localised carrier."]}, "run_times": {"this_property": ["Our DFT code, r²SCAN single point (16 atoms, 40 k-points): 4 s on 4 vCPUs (Intel Xeon 6975P-C).", "Our DFT code, HSE06 single point with band energies (16 atoms, 30 k-points, bands at 4 k-points): 36 s on 16 vCPUs (AMD EPYC).", "Our DFT code, r²SCAN single point with band energies (16 atoms, 72 k-points, bands at 4 k-points): 8 s on 4 vCPUs (AMD EPYC 9R45).", "Our DFT code, r²SCAN DFPT Γ-point phonons, permittivity and Born charges with their ground state (16 atoms, 40 k-points, further k-points of its own for the field's response): 26 s on 16 vCPUs (AMD EPYC).", "pydefect, finite-size charge corrections, 19 runs: 2 to 4 s each on 4 vCPUs, summing to 46 s.", "Its runs, timed or not, include those on the perfect crystal, and any on an element, but not those behind its hull of competing phases."]}}